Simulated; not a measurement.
{"formula": "Pd6GaAl2", "space_group": "P4_2/mnm", "property": "optical response and colour of a metal", "method": {"name": "r²SCAN", "program": "dft", "known_error": "In our tests on 21 metals, its reflectance near 633 nm missed the measured one by 4 percentage points in the median, but by 19 to 28 in copper, TiN and AuAl₂, and in an earlier test by 38 in VN."}, "notes": ["The spectrum is that of independent particles, without local fields or spin–orbit coupling. The free electrons' damping isn't calculated, but taken as 0.1 eV. The transitions between bands are smeared by 0.1 eV, and their lifetimes, which would smooth peaks and dips, are left out.", "A reflectance is a flat surface's at normal incidence, and the colour is that of its mirror reflection in daylight. They and ε are means over polarisations. The film is free-standing and has that mean ε, and the sunlight is AM1.5G. The sphere is far smaller than the wavelength, and a value for a range is a mean over photon energy.", "The lowest plasmon is taken as the first energy at which ε₁ rises through zero with an ε₂ under 2, or under 5 if that zero is sharp. The strongest peak of energy loss can lie far higher. Over 8 eV ε₁ often grazes zero, so the plasmon can be many eV wide, and another zero could have counted. Its energy hasn't been tested against measurement."], "structure": {"cell": {"a": 7.949, "c": 4.11}, "sites": [["Pd", "4f", 0.372, 0.372, 0], ["Pd", "8i", 0.0255, 0.3215, 0], ["Ga", "2a", 0, 0, 0], ["Al", "4g", 0.2985, 0.7015, 0]], "relaxed_in": "r²SCAN", "starting_structure": "a calculated one from the Alexandria database"}, "values": {"unscreened_plasma_energy_of_free_electrons_eV": 5.33, "least_unscreened_plasma_energy_over_polarisations_eV": 4.77, "polarisation_of_plasmon_and_onset": "across c", "lowest_plasmon_eV": 15.11, "interband_onset_eV": null, "reflectance_percent": {"450 nm": 51, "550 nm": 55, "633 nm": 60, "650 nm": 62}, "permittivity_at_633_nm": {"ε1": -7.0, "ε2": 12}, "interband_ε2": {"0.5 eV": 95, "0.75 eV": 57, "1 eV": 28, "1.25 eV": 17, "1.5 eV": 13, "2 eV": 11, "3 eV": 8.8, "5 eV": 5.4}, "plasmonic_quality_−ε1/ε2_at_633_nm": 0.59, "colour_CIELAB": {"L*": 79, "a*": 2, "b*": 5, "C*": 5}, "sunlight_absorbed_by_an_opaque_piece_percent": 32, "daylight_through_a_10_nm_film_percent": 35, "width_of_hyperbolic_range_eV": 0.0, "absorption_of_a_small_sphere_in_water_um2_per_um3": {"400 to 700 nm": 24, "700 to 1350 nm": 4.6}, "mean_interband_ε2_from_800_to_2500_nm": 38}, "ground_state": {"method": "r²SCAN", "program": "dft", "energy_above_hull_meV_per_atom": 48, "magnetic_order": "none"}, "notes_on_the_results": {"notes": ["The free electrons' plasma energy is 5.33 eV (5.6 across c and 4.8 along c). The plasmon is given for light polarised across c, where the crystal conducts best. That polarisation's ε₁ first rises through zero at 4.25 eV, but with an ε₂ of 5.9 that is too damped to count as a plasmon. The lowest zero that is sharp, or has little loss, is the plasmon at 15.11 eV.", "For light polarised across c, the ε₂ of the transitions between bands is already over 1 at 0.3 eV, the lowest energy that is looked at, so no onset is given. A clear window, in which it stays under 1 just above the plasmon, is looked for only where the plasmon lies under 5 eV.", "The absorption of a small sphere of it in water has no strong, clear peak between 0.5 and 5 eV, but rises to 69 μm² per μm³ by 5 eV. The sphere's plasmon needs ε₁ near −3.5 and a small ε₂.", "From 4.65 eV to 4.94 eV, ε₁ is negative for one polarisation and positive for another. But to count as hyperbolic it has to be larger in size than ε₂ in both, and no such range is 0.05 eV wide. Within that stretch it comes nearest at 4.72 eV, where ε is −0.03 + 5.8i across c and 0.14 + 6.0i along c."]}, "run_times": {"this_property": ["r²SCAN single point with independent-particle optics (18 atoms, 224 k-points, 112-point k-mesh for the optics, 269 bands, k·p interpolation between the k-points): 6.2 min on 4 vCPUs (Intel Xeon)."]}}